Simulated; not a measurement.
{"formula": "Ba3SeS2", "space_group": "P-3m1", "property": "phonon spectrum", "method": {"name": "harmonic phonons by finite displacements in r²SCAN+rVV10", "program": "The DFT code for the forces and phonopy 4.13 for the interpolation, with our own scripts for the force constants and sums", "known_error": "In our tests of r²SCAN on insulators without moments, the highest optical frequency at Γ, without any longitudinal shift, was typically 1.3% from the measured one (91 crystals) and the entropy at 298 K 1.2% (62), with nine in ten within about 6 and 4%, but one soft polar mode was 30% too low."}, "notes": ["The force constants are from frozen waves at 8 distinct wavevectors, on a superlattice that is at least 18 Å across.", "The LO–TO splitting is from Born charges and ε∞ found by perturbation theory with r²SCAN.", "The optical frequencies at Γ are without the shift of the longitudinal modes.", "The sums over the modes are given whether or not the crystal survives to each temperature, and leave out anharmonicity and thermal expansion.", "An instability between the calculated wavevectors could be missed, as could a weak one to a uniform strain.", "The Debye temperature is that of a Debye spectrum with the same mean frequency, and can lie far from the usual one, which rests on the sound waves.", "The dispersion's lines are in the reciprocal axes of the conventional cell, and run from Γ up to the wave that doubles the primitive cell. A point with * is interpolated, which is least sure for the lowest branches, and can make a real mode imaginary. At ζ = 0 the longitudinal modes have their shift for that direction.", "The remaining notes are on the crystal's structure and ground state.", "The gap in r²SCAN+rVV10 is typically 20 to 30% too narrow, by our tests."], "structure": {"cell": {"a": 4.569, "c": 11.198}, "sites": [["Ba", "1a", 0, 0, 0], ["Ba", "2d", "1/3", "2/3", 0.3261], ["Se", "1b", 0, 0, 0.5], ["S", "2d", "1/3", "2/3", 0.8369]], "relaxed_in": "r²SCAN+rVV10", "starting_structure": "a calculated one from the Open Quantum Materials Database"}, "values": {"has_imaginary_modes": false, "highest_frequency_cm-1": 247, "optical_frequencies_at_gamma_cm-1": [65, 65, 67, 67, 102, 110, 113, 113, 132, 154, 154, 165, 165, 196, 234], "highest_longitudinal_frequency_at_gamma_cm-1": 247, "frequencies_at_zone_boundary_cm-1": {"A": [37, 37, 40, 40, 54, 59, 76, 76, 113, 113, 133, 155, 155, 164, 164, 166, 234, 246], "M": [59, 60, 72, 75, 78, 83, 98, 113, 116, 120, 127, 132, 161, 166, 167, 168, 189, 217], "L": [61, 69, 73, 76, 76, 79, 96, 104, 116, 124, 133, 133, 161, 166, 167, 168, 189, 216]}, "dispersion_cm-1": {"(ζ, 0, 0)": {"ζ = 0": [0, 0, 0, 65, 65, 67, 67, 102, 110, 113, 122, 132, 154, 165, 165, 196, 234, 237], "ζ = 1/8*": [25, 27, 43, 62, 63, 70, 71, 104, 110, 114, 124, 132, 156, 164, 165, 195, 221, 237], "ζ = 1/4": [45, 51, 61, 67, 70, 76, 80, 106, 113, 115, 125, 132, 159, 163, 164, 190, 200, 230], "ζ = 3/8*": [58, 63, 64, 71, 78, 78, 102, 106, 116, 116, 125, 133, 160, 165, 165, 177, 191, 221], "ζ = 1/2": [59, 60, 72, 75, 78, 83, 98, 113, 116, 120, 127, 132, 161, 166, 167, 168, 189, 217]}, "(ζ, ζ, 0)": {"ζ = 0": [0, 0, 0, 65, 65, 67, 67, 102, 110, 113, 122, 132, 154, 165, 165, 196, 234, 237], "ζ = 1/6*": [47, 62, 65, 66, 75, 77, 89, 105, 109, 118, 128, 130, 161, 163, 166, 191, 193, 226], "ζ = 1/4": [67, 71, 72, 76, 84, 88, 98, 105, 112, 122, 124, 129, 164, 168, 169, 180, 188, 211], "ζ = 1/3*": [73, 77, 77, 84, 84, 86, 108, 108, 108, 120, 126, 126, 166, 166, 170, 187, 187, 201], "ζ = 1/2": [59, 60, 72, 75, 78, 83, 98, 113, 116, 120, 127, 132, 161, 166, 167, 168, 189, 217]}, "(0, 0, ζ)": {"ζ = 0": [0, 0, 0, 65, 65, 67, 67, 103, 110, 113, 113, 154, 154, 165, 165, 170, 234, 247], "ζ = 1/8*": [10, 10, 14, 61, 61, 70, 70, 95, 113, 113, 117, 154, 154, 165, 165, 170, 234, 247], "ζ = 1/4*": [20, 20, 29, 54, 54, 73, 73, 83, 113, 113, 125, 155, 155, 165, 165, 169, 234, 247], "ζ = 3/8*": [30, 30, 43, 47, 47, 70, 75, 75, 113, 113, 131, 155, 155, 165, 165, 167, 234, 246], "ζ = 1/2": [37, 37, 40, 40, 54, 59, 76, 76, 113, 113, 133, 155, 155, 164, 164, 166, 234, 246]}}, "density_of_states": {"bin_width_cm-1": 20, "percent_of_modes": [0, 2, 6, 21, 10, 14, 14, 2, 18, 7, 4, 3, 0]}, "mean_frequency_cm-1": 121, "mean_frequency_by_element_cm-1": {"Ba": 89, "Se": 113, "S": 174}, "debye_temperature_of_the_mean_frequency_K": 232, "widest_gap_cm-1": 0, "zero_point_energy_meV_per_atom": 22.5, "vibrational_free_energy_meV_per_atom": {"50 K": 22, "100 K": 16, "200 K": -10, "298 K": -47, "600 K": -206, "1000 K": -475}, "vibrational_entropy_J_per_K_mol_atoms": {"50 K": 6.0, "100 K": 16.7, "200 K": 31.6, "298 K": 41.1, "600 K": 58.2, "1000 K": 70.9}, "isochoric_heat_capacity_J_per_K_mol_atoms": {"50 K": 11.1, "100 K": 19.2, "200 K": 23.2, "298 K": 24.1, "600 K": 24.7, "1000 K": 24.9}, "isochoric_specific_heat_at_298_K_J_per_g_K": 0.261, "mean_on_site_force_constant_N_per_m": {"Ba": 71, "Se": 64, "S": 59}, "rms_displacement_along_one_axis_at_298_K_Å": {"Ba": 0.101, "Se": 0.105, "S": 0.107}, "rms_displacement_along_one_axis_at_0_K_Å": {"Ba": 0.04, "Se": 0.046, "S": 0.057}, "rms_displacement_by_axis_at_298_K_Å": {"Ba": {"c": 0.101, "perpendicular to c": 0.101}, "Se": {"c": 0.104, "perpendicular to c": 0.105}, "S": {"c": 0.107, "perpendicular to c": 0.106}}}, "ground_state": {"method": "r²SCAN+rVV10", "program": "dft", "energy_above_hull_meV_per_atom": 4, "magnetic_order": "none"}, "notes_on_the_results": {"notes": ["The zone's boundary is listed only where a wave doubles the cell. The softest mode there has 73% of its kinetic energy on Ba and 23% on Se, and moves the atoms mostly perpendicular to c.", "The spectrum has no gap wider than 6 cm⁻¹."]}, "run_times": {"this_property": ["r²SCAN+rVV10 single point (6 atoms, 192 k-points): 12 s on 4 vCPUs (AMD EPYC).", "r²SCAN+rVV10 single point, 49 runs: from 7 s (6 atoms, 192 k-points) to 37 s (24 atoms, 48 k-points) on 16 vCPUs (AMD EPYC), summing to 16 min.", "r²SCAN DFPT permittivity and Born charges with their ground state (6 atoms, 72 k-points, further k-points of its own for the field's response): 28 s on 4 vCPUs (AMD EPYC).", "phonopy, phonon spectrum and thermal properties from given force constants (6 atoms): 2 s on 4 vCPUs (Intel Xeon).", "phonopy, phonon density of states from given force constants (6 atoms): 2 s on 4 vCPUs (Intel Xeon).", "phonopy, phonon dispersion from given force constants (6 atoms): 1 s on 4 vCPUs (Intel Xeon).", "Together these used 4.4 vCPU-hours."]}}